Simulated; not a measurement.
{"formula": "CaAl2O4", "space_group": "Pnma", "property": "effective masses", "method": {"name": "r²SCAN without spin–orbit coupling or phonons, as the bare bands' conductivity masses, averaged over each edge's carriers at 300 K", "program": "The DFT code and BoltzTraP2 26.3.1", "known_error": "In our tests against HSE06 with spin–orbit coupling, r²SCAN's mean masses were 8% off for the electrons of 12 semiconductors and 13% off for the holes of nine, which were mostly too light."}, "notes": ["A carrier's mass is the harmonic mean over directions.", "The distance to the next band is the least at one k-point, among the states within 0.1 eV of the edge.", "The remaining notes are on the crystal's structure and ground state.", "The measured crystal that matches it was made under high pressure, and may be only metastable at normal pressure.", "A real form can lie above another if it is made at high pressure or temperature. DFT can also misrank two forms, as r²SCAN puts rutile above anatase, and hcp Co above bcc.", "The gap in r²SCAN is typically 20 to 30% too narrow, by our tests."], "caution": "The crystal's structure or ground state is in some doubt; see the notes after the results.", "values": {"electron_mass_mₑ": 0.91, "electron_masses_by_direction_mₑ": {"along b": 0.47, "along c": 1.4, "along a": 2.2}, "electron_density_of_states_mass_mₑ": 1.1, "effective_density_of_conduction_states_at_300_K_per_cm3": 2.9e+19, "conduction_bottom_at": "Γ", "distance_to_the_next_conduction_band_eV": 0.21, "hole_mass_mₑ": 2.3, "hole_masses_by_direction_mₑ": {"along a": 1.0, "along b": 5.9, "along c": 6.4}, "hole_density_of_states_mass_mₑ": 3.2, "effective_density_of_valence_states_at_300_K_per_cm3": 1.5e+20, "valence_top_at": "Γ", "distance_to_the_next_valence_band_eV": 0.0}, "structure": {"cell": {"a": 8.906, "b": 2.867, "c": 10.312}, "sites": [["Ca", "4c", 0.2421, 0.25, 0.1559], ["Al", "4c", 0.0617, 0.25, 0.3891], ["Al", "4c", 0.0814, 0.25, 0.8973], ["O", "4c", 0.0774, 0.25, 0.5719], ["O", "4c", 0.2967, 0.25, 0.8466], ["O", "4c", 0.3857, 0.25, 0.5196], ["O", "4c", 0.4738, 0.25, 0.2845]], "relaxed_in": "r²SCAN", "starting_structure": "a measured one from the Crystallography Open Database"}, "ground_state": {"method": "r²SCAN", "program": "dft", "energy_above_hull_meV_per_atom": 31, "magnetic_order": "none"}, "notes_on_the_results": {"notes": ["The remaining notes are on the crystal's structure and ground state.", "The crystal lies 31 meV per atom above another structure of this formula, one from the Materials Project in space group P2_1/m."]}, "run_times": {"this_property": ["r²SCAN single point with band energies, 6 runs (28 atoms, 40 k-points): from 9 s (bands at 48 k-points) to 30 s (bands at 320 k-points) on 16 vCPUs, summing to 1.9 min.", "BoltzTraP2, band interpolation and Boltzmann transport (28 atoms, 10 bands, 462 irreducible k-points): 19 s on 4 vCPUs (AMD EPYC).", "Together these used 32 vCPU-minutes."]}}